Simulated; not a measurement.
{"formula": "Pd2ZrIn", "space_group": "Fm-3m", "property": "electron–phonon coupling and superconductivity", "method": {"name": "An attempt at harmonic phonons and their coupling to the electrons by linear response in r²SCAN, without spin–orbit coupling", "program": "dft", "known_error": "In our tests, several metals that have been made had an imaginary phonon in PBEsol, and of the 48 that didn't, three had one in r²SCAN."}, "structure": {"cell": {"a": 6.581}, "sites": [["Pd", "8c", 0.25, 0.25, 0.25], ["Zr", "4a", 0, 0, 0], ["In", "4b", 0.5, 0.5, 0.5]], "relaxed_in": "r²SCAN", "starting_structure": "a calculated one from the Materials Cloud three-dimensional crystals database, as copied in the data set Massive Atomic Diversity"}, "values": {"electron_phonon_coupling_lambda": null, "superconducting_temperature_K": null}, "ground_state": {"method": "r²SCAN", "program": "dft", "energy_above_hull_meV_per_atom": 0, "magnetic_order": "none"}, "notes_on_the_results": {"notes": ["No value is given. In r²SCAN it has an imaginary harmonic phonon, of 2.3i meV at q = (0.67, 0.67, 0) in the reciprocal axes of the cell that is given. The crystal may distort, or be held by its atoms' own motion, or the functional may be wrong. A mode this small can also come from too few k-points. In that phonon, Pd has 71% of the atoms' mean square displacement, In 16% and Zr 13%. Of the mean square motion between Pd and its nearest neighbours (Zr and In), 4% is along the bonds and the rest across them. The interpolated phonons have a larger imaginary one, of 2.8i meV at q = (0.55, 0.55, 0) in the reciprocal axes of the cell that is given, which may be a real instability or the interpolation's fault."]}, "run_times": {"this_property": ["r²SCAN single point (4 atoms, 5×5×5 k-mesh): 5 s on 4 vCPUs (AMD EPYC).", "r²SCAN relaxation, 2 runs (4 atoms): 6 s (8×8×8 k-mesh, 2 steps) and 15 s (14×14×14 k-mesh, 4 steps) on 4 vCPUs (AMD EPYC).", "r²SCAN DFPT electron–phonon coupling with its ground state, Boltzmann resistivity and Eliashberg equations, stopped early after an imaginary phonon (4 atoms, 9×9×9 k-mesh, 3×3×3 q-mesh): 8.2 min on 16 vCPUs (AMD EPYC).", "Together these used 2.2 vCPU-hours."]}}